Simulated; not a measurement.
{"formula": "ScTa3Fe8", "space_group": "R3m", "property": "orbital make-up of the electronic states", "method": {"name": "r²SCAN, with Löwdin's projections of the states", "program": "our DFT code", "known_error": "In our tests on 61 crystals, our DFT code and VASP agreed within 0.05 eV on a centre and 1 point on a share nine times in ten, but another choice of orbitals often changes a share by 10 to 60% of itself, and typically moves a centre by 0.1 eV, or by 0.3 for an early metal's d and 0.7 for a metal's p."}, "notes": ["Our DFT code projects the states on free atoms' orbitals, made orthogonal by Löwdin's method, and our own script averages over energy, so counts and shares are approximate.", "A shell's centre is the mean energy of the middle 80% of its filled states, over all its element's atoms, and its marks are the means around their 10% and 90% points. Its count includes its share of the bonds, so a formally empty shell has one too.", "Energies are from the Fermi level, and states are counted down to −12 eV, or −17 for Sc 3d and Ta 5d. A shell may have gaps between its marks, so its centre is a mean and needn't be a level. Weight in a distant band can pull a mark far out, and the centre too.", "Densities of states are of both spins, and are converged to about 5%, except beside narrow peaks and in dips. Those at the Fermi level are averaged over about 0.1 eV, so beside a steep edge they take in its tail.", "The rest of the states lies in shells that aren't named, such as most elements' outer s, or in no orbital, as between the atoms. Most metals' empty p shells aren't projected on, so their neighbours' counts and shares take in part of that weight.", "The d shell of Sc is wide enough to take in part of the neighbours' states, so its weight in the filled states and at the Fermi level can be too high.", "These states are calculated without spin–orbit coupling, which would split Ta 5d.", "The remaining notes are on the crystal's structure and ground state.", "r²SCAN puts the magnetic metals Cr, Fe and Co too low in energy beside many of their compounds, so one that has been made can seem unstable, most of all where that element is among its competing phases.", "r²SCAN can give a metal moments that are too large, or that the real one lacks, and can choose the wrong order."], "structure": {"cell": {"a": 4.873, "c": 23.88}, "sites": [["Sc", "3a", 0, 0, 0], ["Ta", "3a", 0, 0, 0.1259], ["Ta", "3a", 0, 0, 0.4991], ["Ta", "3a", 0, 0, 0.6238], ["Fe", "3a", 0, 0, 0.3121], ["Fe", "3a", 0, 0, 0.8125], ["Fe", "9b", 0.1666, 0.8334, 0.3962], ["Fe", "9b", 0.1668, 0.8332, 0.8951]], "relaxed_in": "r²SCAN", "starting_structure": "a calculated one from the Alexandria database"}, "values": {"filled_shells": {"Sc 3d": {"electrons_per_atom": 2.0, "centre_eV": -2.24, "lower_mark_eV": -4.7, "upper_mark_eV": -0.8}, "Ta 5d": {"electrons_per_atom": 4.1, "centre_eV": -2.61, "lower_mark_eV": -4.8, "upper_mark_eV": -0.7}, "Fe 3d": {"electrons_per_atom": 6.8, "centre_eV": -2.69, "lower_mark_eV": -4.5, "upper_mark_eV": -1.1}}, "states_at_the_fermi_level_per_eV_per_atom": 0.75, "mean_states_per_eV_per_atom_in_ranges_from_the_fermi_level": {"−1.5 to 0 eV": 0.95, "−0.3 to 0 eV": 0.64, "0 to 0.3 eV": 0.87, "0 to 1.5 eV": 1.06}, "shares_at_the_fermi_level_percent": {"Fe 3d": 45, "Ta 5d": 42, "Sc 3d": 4, "the rest": 10}, "states_at_the_fermi_level_per_eV_per_atom_of_its_element": {"Sc 3d": 0.32, "Ta 5d": 1.25, "Fe 3d": 0.51}}, "ground_state": {"method": "r²SCAN", "program": "our DFT code", "energy_above_hull_meV_per_atom": 7, "magnetic_order": "ferrimagnetic"}, "notes_on_the_results": {"notes": ["Within 1.5 eV of the Fermi level the density of states, per eV and atom and averaged over about 0.1 eV, is highest (1.95) at the lower end of that range. Within 1.5 eV of the Fermi level it is lowest (0.37) at −0.75 eV."]}, "run_times": {"this_property": ["Our DFT code, r²SCAN single point with density of states (12 atoms, 9×9×9 k-mesh, 16×16×16 k-mesh for the density of states, spin-polarised): 3.4 min on 16 vCPUs (AMD EPYC)."]}}